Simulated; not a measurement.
{"formula": "P2Se5", "space_group": "P2_1/c", "property": "the band gap in LAK, TASK, mTASK or HLE17, semilocal stand-ins for a hybrid", "method": {"name": "a meta-GGA made for gaps, starting from the crystal as relaxed in r²SCAN+rVV10", "program": "VASP 6.6.1", "settings": {"functional": "HLE17"}, "run_in": "HLE17", "in_general": "Each meta-GGA is self-consistent on the ground state's structure and magnetic order, without spin–orbit coupling. Against measured gaps, our mean signed errors for s–p semiconductors and for insulators over 4.5 eV were: TASK +0.1 and −0.5 eV, mTASK +0.4 and +0.5, LAK −0.2 and −2.4, HLE17 −0.3 and −1.7, and r²SCAN −0.6 and −2.5. All were low for oxides with empty d shells, and TASK averaged −0.7 in oxides and fluorides. VASP gives the levels, and our own scripts find the band edges. Any check in GPAW calls Libxc through a wrapper of our own for LAK and HLE17, and makes some of its PAW files afresh.", "caveats": ["HLE17's authors scaled its exchange and correlation empirically, partly to match semiconductors' measured band gaps, and this crystal may have been among those used."]}, "values": {"band_gap_in_HLE17_in_eV": 1.43, "excess_of_the_least_direct_gap_over_the_band_gap_in_HLE17_in_eV": 0}, "structure": {"cell": {"a": 6.954, "b": 20.427, "c": 5.768, "beta": 113.88}, "sites": [["P", "4e", 0.2228, 0.0475, 0.2989], ["P", "4e", 0.2289, 0.1661, 0.7131], ["Se", "4e", 0.0563, 0.692, 0.1417], ["Se", "4e", 0.0667, 0.6058, 0.432], ["Se", "4e", 0.2303, 0.055, 0.693], ["Se", "4e", 0.4906, 0.6916, 0.872], ["Se", "4e", 0.4885, 0.6053, 0.157]], "relaxed_in": "r²SCAN+rVV10", "starting_structure": "a measured one from the Crystallography Open Database"}, "notes_on_the_results": {"notes": ["Band gap in HLE17, by VASP, on the structure that r²SCAN+rVV10 gave: 1.43 eV, direct, at a point near k = (0, 0, 0.45). Here k is in the reciprocal axes of the conventional cell.", "Band gap in r²SCAN+rVV10 itself, by our DFT code in the ground state: 1.34 eV, indirect, from a point near k = (0.04, 0.01, −0.45) to a point near k = (0.07, 0.01, 0.4)."]}, "run_times": {"this_calculation": ["VASP, HLE17 ground state and band-edge search (28 atoms, 16 k-points): 20 min on 16 vCPUs (AMD EPYC)."]}}